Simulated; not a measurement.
{"formula": "AgCu2MnSe4", "space_group": "I-42m", "property": "magnetic moments under pressure", "method": {"name": "r²SCAN, from cells of slightly less and more volume with the shape and atoms relaxed, at 0 K", "program": "dft", "known_error": "In our tests of r²SCAN on three strongly magnetic metals, the net moment's fall with pressure was within 12% of the measured one in two of them, but three times too small in YFe₂, and in 29 crystals whose d ln m/d ln V was 1 or more, another meta-GGA found no magnetic order in half, and typically differed by a factor of two in the rest."}, "notes": ["The remaining notes are on the crystal's structure and ground state.", "Without a U, r²SCAN can turn an insulating sulfide or selenide with moments into a metal, as r²SCAN did GaV₄S₈ in our tests, though most such metals had no gap in HSE06 either.", "r²SCAN can give a metal moments that are too large, or that the real one lacks, and can choose the wrong order."], "structure": {"cell": {"a": 5.647, "c": 11.184}, "sites": [["Ag", "2a", 0, 0, 0], ["Cu", "4d", 0, 0.5, 0.25], ["Mn", "2b", 0, 0, 0.5], ["Se", "8i", 0.2331, 0.2331, 0.3651]], "relaxed_in": "r²SCAN", "starting_structure": "a calculated one from the Alexandria database"}, "values": {"log_moment_slope_with_log_volume": 1.13, "hydrostatic_bulk_modulus_GPa": 61.6}, "ground_state": {"method": "r²SCAN", "program": "dft", "energy_above_hull_meV_per_atom": 78, "magnetic_order": "ferrimagnetic"}, "notes_on_the_results": {"notes": ["With 2% less and more volume (steps of 0.02 in ln V), and the shape and atoms relaxed, in the same magnetic order, the pressure changes by +1.29 and −1.18 GPa, which is a bulk modulus of 61.6 GPa. Each 1% of volume changes a by 0.32% and c by 0.36%.", "The integral of the spin density's size, which is 0.74 μB per atom, changes by −2.31% when squeezed and by +2.22% when stretched, so d ln m/d ln V is 1.13. The net moment changes by +0.010 and −0.010 μB per formula unit."]}, "run_times": {"this_property": ["r²SCAN relaxation in a fixed cell, 5 runs (8 atoms, 600 k-points, spin-polarised): from 22 s (1 step) to 36 s (3 steps) on 16 vCPUs (AMD EPYC), summing to 2.4 min."]}}